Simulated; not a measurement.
{"subject": "A step of wet etching: the Ge–Si bond of GeH₂(SiH₃)–SiH₃, attacked in water by ClO⁻, as an oxidant, with 3 further water molecules", "context": "The cluster is a free molecule that stands for one site of SiGe, with no lattice to hold it. The etchant is met in alkaline hypochlorite. Clusters and etchants are crossed systematically, so this needn't be a workable etch, and one step's rate isn't a film's etch rate.", "cluster_smiles": "[SiH3][GeH2:1][SiH3:2]", "etchant_smiles": "[O-:3][Cl:4]", "numbered_atoms": "1 is the centre, 2 leaves it, and 3 or an atom like it attacks, and parts from 4. Protons on N, O, S and halogens are free to move, so the names are of the starting forms.", "total_charge": -1, "method": {"search": "A learned potential (OrbMol-v2), with a correction for the solvent that we fitted to DFT, searched at random for the complexes, intermediates and saddles, with protons passing directly or by way of the other molecules. It kept only paths on which the named etchant breaks the named bond, though a water may bind the centre too, and which leave the cluster's other bonds whole. So an attack by another of the molecules, on another bond or on a capping group may be faster. Most of that search ran on a quicker network that we taught to copy the potential, which then refined the lowest. All structures are closed shells, so no path by way of radicals, or of the solid's own electrons and holes, was searched.", "structures_and_vibrations": "B3LYP-D4 in PySCF, in a C-PCM continuum of water with SMD's radii (but at least 2 Å for metals), then converged the lowest candidates, followed each saddle downhill to both its ends by relaxations in short steps, and gave the vibrations, by differences of its forces. Its basis is def2-SVP on H to F, and def2-TZVP on heavier atoms without the main groups' f functions, with diffuse functions on N, chalcogens and halogens. Every structure, vibration and energy here is from DFT or beyond. ", "energies": "Final energies are single points by PySCF, in the def2-TZVPD basis with density fitting, in SMD's continuum of water at 25 °C, with SMD18's radii for Br and I and at least 2 Å for each metal. Elements past Kr have def2's scalar-relativistic core potentials, and there is no other relativity, no spin–orbit coupling and no counterpoise correction. The second continuum is C-PCM, with 1.2 times the van der Waals radii (1.32 Å for H, and at least 2.4 Å for metals) and no surface tensions. The values in a vacuum are on the same structures. There most ions with two or more negative charges don't bind their last electrons, which only the basis holds in. CCSD(T) is a composite estimate of its basis limit in a vacuum, with ωB97M-V's solvation energy added: Hartree–Fock in quadruple zeta, MP2's correlation extrapolated from triple and quadruple zeta (both by PySCF), and Psi4's DLPNO-CCSD(T) less its local MP2 in triple zeta, with its normal cut-offs, but for a tight one on pairs and looser ones on triples. The bases are jun-cc-pV(n+d)Z for H, B to F and Al to Cl, cc-pwCVnZ for the d block, and aug-cc-pwCVnZ less its highest diffuse shell for the heavier p block, with core potentials from Cu on. The d block's outer cores and the heavier p block's d shells are correlated, and other cores are frozen. On 14 small reactions of ours, the local approximation was 0.014 eV (0.6% of their mean size) from canonical CCSD(T) on average, and at most 0.04 eV (3%), and bound every complex a little too weakly.", "charges_and_bond_orders": "Charges, Wiberg's bond orders (both in intrinsic atomic orbitals) and frontier levels are ωB97M-V's in SMD. Atoms are numbered by their lines in that point's own structure, and angles are in degrees.", "free_energies": "A free energy adds to each method's energy the zero-point and thermal terms of a rigid rotor and harmonic oscillator, with Grimme's free-rotor entropy for soft modes, at 1 mol/L. Each state is the lowest arrangement that was found for it, with no symmetry number or entropy of conformers, so values are for one bond. Changes of conformer and of hydrogen bonds, the moves of protons away from an intermediate's centre or within the reactants' and products' complexes, and a metal's uptake of water are all taken to be fast.", "barriers_and_rates": "The barrier is the largest rise in free energy along the path, from the separate reactants, their complex, or any intermediate that is reached before that rise's top. B3LYP-D4, with estimated thermal terms, judges which minima off the path are so reached. But where such a minimum seemed deep enough to raise the barrier, and its way in lay within about 30 kJ/mol of that top, ωB97M-V at 25 °C settles it for all methods. Every method's barrier is along the path that is lowest by ωB97M-V, which needn't be its own lowest. Rates are Eyring's, with no tunnelling or recrossing. The continuum is that of pure water at 25 °C at every temperature, which is a rough stand-in for a hot or concentrated bath, and its own entropy is counted in the energy. Bringing molecules together costs a gas's entropy here, so a barrier from the separate reactants probably grows too fast with temperature, by roughly 15 kJ/mol in 100 K, and these rates give no reliable activation energy."}, "known_errors": "These calculations missed their check against measurements, in every method. On 31 measured rates of molecules in water, ωB97M-V's barriers are 13 kJ/mol (17%) off on average, which is over a hundredfold in rate. It orders 49 of 53 clearly different pairs of molecules' rates rightly, but its differences are about as far off as the measured ones are large. Against 19 etch rates of Si, Ge and their compounds, each taken as one site's barrier, it's 27 kJ/mol (30%) off, and orders only 16 of 21 clear pairs rightly, so it doesn't predict selectivities. Its 22 activation energies are 30 kJ/mol (51%) too low on average. No molecule tested an oxidation, fluoride's attack on Si, or any bond of Si or Ge but Si–O, and nothing tested HfO₂, ZrO₂, a low-k film or any III–V compound but AlN. For bonds of Ge, ωB97M-V rightly makes SiGe slower than Si in TMAH, but with a barrier 40 kJ/mol (46%) too high. That of Ge in H₂O₂ is 57 (83%) too high, which wrongly makes it slower than Si there, though it really etches far faster. The products' complex is the lowest oxidised form that was found, which may lie further steps beyond the last saddle. The search sought only the transfer of the oxidant's O, and not of its Cl, which may be much faster. In our own tests, three new searches in place of the one, with an earlier and less thorough way of following them up, moved 102 barriers by 4 kJ/mol (6%) on average, 13 of them by over 10, and by at most 26. Converging and vibrating the structures again in a triple-zeta basis on every atom moved 21 smaller cases' barriers by 1.2 kJ/mol (1.4%) on average, and by at most 4. The forces leave out the grid's response. Adding it, on a finer grid, moved 34 structures' free energies by 0.3 kJ/mol on average (0.4% of a typical barrier), and by at most 3.", "separate_reactants": {"about": "The zero of every level is the cluster alone at 1 mol/L, and the etchant together with its waters at 1 mol/L, each in the continuum.", "cluster": {"centre": "Ge2", "centre's_charge": 0.05, "centre's_neighbours": [{"atoms": "Ge2–Si3", "group": "SiH₃, which leaves", "length_ang": 2.391, "bond_order": 1.0, "charge": 0.44}, {"atoms": "Ge2–Si1", "group": "SiH₃", "length_ang": 2.391, "bond_order": 1.0, "charge": 0.44, "angle_from_the_leaving_atom": 111}, {"atoms": "Ge2–H7", "group": "H", "length_ang": 1.545, "bond_order": 0.97, "charge": -0.07, "angle_from_the_leaving_atom": 109}, {"atoms": "Ge2–H8", "group": "H", "length_ang": 1.545, "bond_order": 0.97, "charge": -0.07, "angle_from_the_leaving_atom": 109}], "highest_filled_eV": -9.633, "lowest_empty_eV": 1.108}, "etchant_with_its_waters": {"molecules": "OCl⁻ + 3 H₂O", "highest_filled_eV": -9.177, "imaginary_modes_counted_as_real_per_cm": ["35i"]}}, "mechanism": "oxidation in one step", "lowest_path_found": [{"point": "the reactants' complex", "molecules": "GeSi₂H₈ + OCl⁻ + 3 H₂O", "free_energy_at_25_C_kJ_per_mol": {"ωB97M-V": 31.5, "PBE0-D3(BJ)": 32.9, "r²SCAN-D4": 31.3, "LC-ωPBE-D3(BJ)": 32.7, "ωB97M-V in C-PCM": 40.2}, "energy_without_thermal_terms_by_ωB97M-V_kJ_per_mol": -23.9, "centre": "Ge2", "centre's_charge": 0.04, "centre's_neighbours": [{"atoms": "Ge2–Si3", "group": "SiH₃, which leaves", "length_ang": 2.39, "bond_order": 1.0, "charge": 0.44}, {"atoms": "Ge2–Si1", "group": "SiH₃", "length_ang": 2.39, "bond_order": 1.0, "charge": 0.44, "angle_from_the_leaving_atom": 116}, {"atoms": "Ge2–H12", "group": "H", "length_ang": 1.548, "bond_order": 0.96, "charge": -0.08, "angle_from_the_leaving_atom": 109}, {"atoms": "Ge2–H13", "group": "H", "length_ang": 1.547, "bond_order": 0.97, "charge": -0.07, "angle_from_the_leaving_atom": 108}]}, {"point": "saddle 1", "what": "Between the two ends of its descents, Ge2–O4 forms, Si3–O4 forms, Ge2–Si3 breaks and O4–Cl5 breaks.", "unstable_mode_per_cm": "316i", "that_mode_mostly_changes": ["O4–Cl5", "Ge2–O4", "Si3–O4"], "free_energy_at_25_C_kJ_per_mol": {"ωB97M-V": 57.2, "PBE0-D3(BJ)": 50.1, "r²SCAN-D4": 29.5, "LC-ωPBE-D3(BJ)": 78.6, "ωB97M-V in C-PCM": 55.5}, "energy_without_thermal_terms_by_ωB97M-V_kJ_per_mol": -9.8, "centre": "Ge2", "centre's_charge": 0.0, "centre's_neighbours": [{"atoms": "Ge2–Si3", "group": "SiH₃(O), which leaves", "length_ang": 2.484, "bond_order": 0.77, "charge": 0.63}, {"atoms": "Ge2–Si1", "group": "SiH₃", "length_ang": 2.395, "bond_order": 1.0, "charge": 0.42, "angle_from_the_leaving_atom": 105}, {"atoms": "Ge2–O4", "group": "O(Cl)(Si)", "length_ang": 2.743, "bond_order": 0.11, "charge": -0.68, "hydrogen_bonds_accepted": 2, "angle_from_the_leaving_atom": 41}, {"atoms": "Ge2–H12", "group": "H", "length_ang": 1.554, "bond_order": 0.95, "charge": -0.09, "angle_from_the_leaving_atom": 105}, {"atoms": "Ge2–H13", "group": "H", "length_ang": 1.548, "bond_order": 0.95, "charge": -0.09, "angle_from_the_leaving_atom": 124}], "other_changing_bonds": [{"atoms": "Si3–O4", "length_ang": 1.84, "bond_order": 0.4}, {"atoms": "O4–Cl5", "length_ang": 1.844, "bond_order": 0.85}]}, {"point": "the products' complex", "molecules": "GeSi₂H₈O + Cl⁻ + 3 H₂O", "free_energy_at_25_C_kJ_per_mol": {"ωB97M-V": -377.2, "PBE0-D3(BJ)": -355.0, "r²SCAN-D4": -363.8, "LC-ωPBE-D3(BJ)": -368.5, "ωB97M-V in C-PCM": -372.3}, "energy_without_thermal_terms_by_ωB97M-V_kJ_per_mol": -445.7, "centre": "Ge2", "centre's_charge": 0.64, "centre's_neighbours": [{"atoms": "Ge2–Si3", "group": "SiH₃(O), which leaves", "length_ang": 3.163, "bond_order": 0, "charge": 1.01}, {"atoms": "Ge2–Si1", "group": "SiH₃", "length_ang": 2.393, "bond_order": 0.98, "charge": 0.43}, {"atoms": "Ge2–O4", "group": "O(Si)", "length_ang": 1.854, "bond_order": 0.66, "charge": -0.95, "hydrogen_bonds_accepted": 2}, {"atoms": "Ge2–H12", "group": "H", "length_ang": 1.542, "bond_order": 0.94, "charge": -0.08}, {"atoms": "Ge2–H13", "group": "H", "length_ang": 1.538, "bond_order": 0.94, "charge": -0.08}]}], "barrier": {"at_25_C_kJ_per_mol": {"ωB97M-V": 57.2, "PBE0-D3(BJ)": 50.1, "r²SCAN-D4": 31.3, "LC-ωPBE-D3(BJ)": 78.6, "ωB97M-V in C-PCM": 55.5}, "range_over_the_methods_kJ_per_mol": 47.3, "that_range_as_percent_of_ωB97M-V's_barrier": 83, "by_ωB97M-V_it_runs": "from the separate reactants to saddle 1", "its_parts_by_ωB97M-V_kJ_per_mol": {"energy_in_a_vacuum": -60.9, "the_continuum": 51.1, "zero_point_energy": 10.3, "thermal_enthalpy": -2.2, "minus_T_times_entropy": 59.0}, "the_same_rise_by_the_structures'_B3LYP-D4_kJ_per_mol": 56.1}, "rates": [{"celsius": 25, "barrier_by_ωB97M-V_kJ_per_mol": 57.2, "log10_of_the_rate_per_second_with_1_mol_per_L_of_etchant": {"ωB97M-V": 2.8, "PBE0-D3(BJ)": 4.0, "r²SCAN-D4": 7.3, "LC-ωPBE-D3(BJ)": -1.0, "ωB97M-V in C-PCM": 3.1}, "log10_of_the_dilute_rate_constant_from_the_separate_reactants_by_ωB97M-V_L_per_mol_s": 2.8}, {"celsius": 80, "barrier_by_ωB97M-V_kJ_per_mol": 67.6, "log10_of_the_rate_per_second_with_1_mol_per_L_of_etchant": {"ωB97M-V": 2.9, "PBE0-D3(BJ)": 3.9, "r²SCAN-D4": 6.9, "LC-ωPBE-D3(BJ)": -0.3, "ωB97M-V in C-PCM": 3.1}}], "another_path": {"mechanism": "oxidation in several steps", "points": ["the reactants' complex", {"point": "saddle 2", "what": "Between the two ends of its descents, Si3–O4 forms.", "unstable_mode_per_cm": "61i", "that_mode_mostly_changes": ["Si3–O4"], "free_energy_at_25_C_kJ_per_mol": {"ωB97M-V": 43.5, "PBE0-D3(BJ)": 45.9, "r²SCAN-D4": 41.8, "LC-ωPBE-D3(BJ)": 50.3, "ωB97M-V in C-PCM": 41.8}, "energy_without_thermal_terms_by_ωB97M-V_kJ_per_mol": -25.8, "centre": "Ge2", "centre's_charge": 0.03, "centre's_neighbours": [{"atoms": "Ge2–Si3", "group": "SiH₃(O), which leaves", "length_ang": 2.397, "bond_order": 0.96, "charge": 0.5}, {"atoms": "Ge2–Si1", "group": "SiH₃", "length_ang": 2.392, "bond_order": 1.0, "charge": 0.43, "angle_from_the_leaving_atom": 110}, {"atoms": "Ge2–H12", "group": "H", "length_ang": 1.551, "bond_order": 0.96, "charge": -0.08, "angle_from_the_leaving_atom": 108}, {"atoms": "Ge2–H13", "group": "H", "length_ang": 1.543, "bond_order": 0.96, "charge": -0.08, "angle_from_the_leaving_atom": 117}], "other_changing_bonds": [{"atoms": "Si3–O4", "length_ang": 2.256, "bond_order": 0.18}]}, {"point": "intermediate 1", "what": "an intermediate with the bond whole", "molecules": "GeSi₂H₈OCl⁻ + 3 H₂O", "free_energy_at_25_C_kJ_per_mol": {"ωB97M-V": 40.2, "PBE0-D3(BJ)": 42.0, "r²SCAN-D4": 35.3, "LC-ωPBE-D3(BJ)": 49.6, "ωB97M-V in C-PCM": 38.4}, "energy_without_thermal_terms_by_ωB97M-V_kJ_per_mol": -27.8, "centre": "Ge2", "centre's_charge": 0.01, "centre's_neighbours": [{"atoms": "Ge2–Si3", "group": "SiH₃(O), which leaves", "length_ang": 2.416, "bond_order": 0.92, "charge": 0.54}, {"atoms": "Ge2–Si1", "group": "SiH₃", "length_ang": 2.394, "bond_order": 1.01, "charge": 0.42, "angle_from_the_leaving_atom": 109}, {"atoms": "Ge2–H12", "group": "H", "length_ang": 1.552, "bond_order": 0.96, "charge": -0.08, "angle_from_the_leaving_atom": 108}, {"atoms": "Ge2–H13", "group": "H", "length_ang": 1.547, "bond_order": 0.95, "charge": -0.09, "angle_from_the_leaving_atom": 120}]}, {"point": "saddle 3", "what": "Between the two ends of its descents, Ge2–O4 forms, Ge2–Si3 breaks and O4–Cl5 breaks.", "unstable_mode_per_cm": "309i", "that_mode_mostly_changes": ["O4–Cl5", "Ge2–O4", "Si3–O4"], "free_energy_at_25_C_kJ_per_mol": {"ωB97M-V": 59.5, "PBE0-D3(BJ)": 53.3, "r²SCAN-D4": 32.2, "LC-ωPBE-D3(BJ)": 81.7, "ωB97M-V in C-PCM": 54.2}, "energy_without_thermal_terms_by_ωB97M-V_kJ_per_mol": -7.8, "centre": "Ge2", "centre's_charge": 0.0, "centre's_neighbours": [{"atoms": "Ge2–Si3", "group": "SiH₃(O), which leaves", "length_ang": 2.483, "bond_order": 0.77, "charge": 0.64}, {"atoms": "Ge2–Si1", "group": "SiH₃", "length_ang": 2.394, "bond_order": 1.0, "charge": 0.42, "angle_from_the_leaving_atom": 105}, {"atoms": "Ge2–O4", "group": "O(Cl)(Si)", "length_ang": 2.746, "bond_order": 0.11, "charge": -0.69, "hydrogen_bonds_accepted": 2, "angle_from_the_leaving_atom": 41}, {"atoms": "Ge2–H12", "group": "H", "length_ang": 1.555, "bond_order": 0.95, "charge": -0.09, "angle_from_the_leaving_atom": 105}, {"atoms": "Ge2–H13", "group": "H", "length_ang": 1.547, "bond_order": 0.95, "charge": -0.09, "angle_from_the_leaving_atom": 125}], "other_changing_bonds": [{"atoms": "Si3–O4", "length_ang": 1.836, "bond_order": 0.41}, {"atoms": "O4–Cl5", "length_ang": 1.843, "bond_order": 0.85}]}, "the products' complex"], "barrier_at_25_C_kJ_per_mol": {"ωB97M-V": 59.5, "PBE0-D3(BJ)": 53.3, "r²SCAN-D4": 41.8, "LC-ωPBE-D3(BJ)": 81.7, "ωB97M-V in C-PCM": 54.2}}, "net_reaction": {"about": "That bond's reaction with the neutral reagent, between separate molecules in the continuum with no explicit water, each at 1 mol/L but for water, which is pure. The path's own products may differ from these, as by taking up water. Against eight measured equilibria, ωB97M-V's net reactions are 28 kJ/mol (109%) too favourable for the four in which HF replaces a borate's OH, and 6 (47%) off on average for the rest.", "smiles": "OCl + [SiH3][GeH2][SiH3] >> Cl + [SiH3][O][GeH2][SiH3]", "free_energy_at_25_C_kJ_per_mol": {"ωB97M-V": -333.6, "PBE0-D3(BJ)": -313.6, "r²SCAN-D4": -326.1, "LC-ωPBE-D3(BJ)": -330.9, "CCSD(T)": -333.9, "ωB97M-V in C-PCM": -334.5}, "energy_without_thermal_terms_by_ωB97M-V_kJ_per_mol": -338.0}, "starts_in_the_search": 8707, "series": ["Ge–SiH₃, with H or SiH₃ on the centre, in which what changes is the number of SiH₃ groups on the centre", "Ge(SiH₃)–SiH₃, with H or OH on the centre, in which what changes is the number of OH groups on the centre", "Ge(SiH₃)–SiH₃, with H or F on the centre, in which what changes is the number of F groups on the centre", "MH₂ with two M′H₃ groups, one of which leaves, in which what changes is the elements M and M′", "GeH₂(SiH₃)–SiH₃ with each etchant"], "structures_ang": {"the separate cluster": ["Si -1.481 -1.152 -0.720", "Ge -0.502 0.791 0.270", "Si 1.864 0.550 0.514", "H -1.223 -2.344 0.131", "H -2.951 -0.991 -0.875", "H -0.888 -1.396 -2.061", "H -0.806 2.025 -0.609", "H -1.141 1.042 1.655", "H 2.465 1.764 1.126", "H 2.170 -0.618 1.382", "H 2.494 0.328 -0.813"], "the reactants' complex": ["Si -0.044 -2.201 -0.359", "Ge 0.239 -1.483 1.903", "Si -1.043 0.418 2.576", "O 0.274 1.699 -1.100", "Cl 0.124 3.392 -1.198", "O 2.572 1.198 0.148", "O 0.760 0.771 -3.550", "O -2.183 0.690 -0.905", "H -1.472 -2.494 -0.641", "H 0.735 -3.451 -0.570", "H 0.443 -1.183 -1.320", "H 1.739 -1.184 2.145", "H -0.126 -2.664 2.833", "H -0.810 0.673 4.024", "H -2.493 0.166 2.379", "H -0.654 1.633 1.820", "H 1.691 1.371 -0.295", "H 2.385 0.525 0.819", "H 0.582 1.125 -2.631", "H 0.805 -0.188 -3.429", "H -1.260 1.069 -0.970", "H -2.265 0.118 -1.681"], "saddle 1": ["Si 0.906 -2.911 -0.571", "Ge -0.579 -1.356 0.483", "Si -1.747 -0.192 -1.375", "O -0.711 1.142 -0.644", "Cl -0.777 2.800 -1.449", "O 2.071 1.053 -0.567", "O 1.857 2.428 1.901", "O -0.972 2.115 1.941", "H 1.354 -4.001 0.339", "H 0.259 -3.542 -1.753", "H 2.121 -2.191 -1.047", "H -1.686 -2.168 1.209", "H 0.225 -0.638 1.594", "H -1.137 -0.063 -2.734", "H -2.401 -1.568 -1.618", "H -3.022 0.575 -1.232", "H 2.367 0.134 -0.476", "H 1.090 0.994 -0.643", "H 0.883 2.358 2.004", "H 2.031 1.945 1.064", "H -1.178 1.375 2.533", "H -0.955 1.710 1.042"], "the products' complex": ["Si -0.861 1.849 1.714", "Ge 0.105 -0.341 1.696", "Si -1.510 -2.563 0.128", "O -0.559 -1.210 0.198", "Cl 1.408 1.643 -2.971", "O 1.591 -1.280 -1.717", "O -1.380 0.772 -1.702", "O 2.790 2.069 -0.166", "H -2.326 1.726 1.520", "H -0.271 2.693 0.650", "H -0.584 2.455 3.041", "H -0.334 -1.230 2.877", "H 1.630 -0.404 1.510", "H -2.761 -2.362 0.901", "H -0.788 -3.736 0.685", "H -1.831 -2.801 -1.298", "H 0.864 -1.262 -1.064", "H 1.556 -0.393 -2.137", "H -0.539 1.082 -2.104", "H -1.101 0.078 -1.073", "H 2.344 1.937 -1.034", "H 2.557 1.278 0.344"], "saddle 2": ["Si 0.759 -2.786 1.111", "Ge 1.420 -0.533 0.652", "Si 0.223 0.966 2.090", "O -0.964 1.324 0.205", "Cl -2.286 2.382 0.423", "O -1.994 -0.721 -1.176", "O -0.669 0.337 -3.428", "O 0.434 2.387 -1.809", "H -0.631 -3.017 0.628", "H 1.642 -3.784 0.446", "H 0.782 -3.056 2.574", "H 2.932 -0.424 0.981", "H 1.288 -0.306 -0.868", "H 1.053 0.673 3.336", "H -1.112 0.549 2.588", "H 0.442 2.431 1.984", "H -0.048 2.009 -1.018", "H -1.602 -0.005 -0.599", "H -1.660 -1.553 -0.810", "H -0.229 1.079 -2.958", "H 1.366 2.181 -1.646", "H -1.146 -0.131 -2.706"], "intermediate 1": ["Si 0.807 -2.780 1.134", "Ge 1.408 -0.521 0.621", "Si 0.107 0.959 2.019", "O -0.858 1.343 0.280", "Cl -2.185 2.439 0.391", "O -2.000 -0.707 -1.115", "O -0.847 0.433 -3.429", "O 0.518 2.352 -1.840", "H -0.543 -3.080 0.577", "H 1.758 -3.777 0.570", "H 0.744 -2.993 2.605", "H 2.902 -0.350 1.005", "H 1.341 -0.374 -0.917", "H 0.937 0.549 3.253", "H -1.212 0.515 2.556", "H 0.384 2.422 2.103", "H 0.084 1.993 -1.023", "H -1.563 -0.027 -0.541", "H -1.626 -1.553 -0.830", "H -0.326 1.127 -2.970", "H 1.445 2.082 -1.759", "H -1.274 -0.052 -2.690"], "saddle 3": ["Si -0.906 1.736 2.545", "Ge -0.238 -0.318 1.511", "Si 2.147 0.003 0.900", "O 1.321 -0.076 -0.738", "Cl 2.385 0.168 -2.223", "O -0.089 -2.273 -1.669", "O -2.219 -0.778 -2.573", "O -0.851 1.527 -1.659", "H -2.205 1.625 3.265", "H -1.044 2.809 1.524", "H 0.119 2.177 3.530", "H -0.227 -1.410 2.618", "H -1.353 -0.730 0.521", "H 3.107 -1.103 0.594", "H 2.376 0.002 2.426", "H 2.727 1.360 0.657", "H 0.459 -1.538 -1.300", "H 0.446 -2.658 -2.379", "H -2.974 -0.995 -2.006", "H -1.495 -1.380 -2.270", "H -0.077 1.061 -1.279", "H -1.409 0.792 -1.994"]}, "run_times": ["search by a learned potential (OrbMol-v2) plus a model of solvation, 4 runs (11 to 22 atoms): 19 to 1,144 s each on 16 vCPUs (AMD EPYC, Intel Xeon).", "convergence of saddles, with the descents to their ends, by B3LYP-D4 in C-PCM water, in PySCF, 3 runs (22 atoms): 551 to 845 s each on 8 vCPUs (AMD EPYC).", "relaxation of the lowest candidates by B3LYP-D4 in C-PCM water, in PySCF, 3 runs (22 atoms): 337 to 556 s each on 8 vCPUs (AMD EPYC, Intel Xeon).", "vibrations by B3LYP-D4 in C-PCM water, in PySCF, 6 runs (22 atoms): 521 to 749 s each on 16 vCPUs (AMD EPYC, Intel Xeon).", "def2-TZVPD single points in PySCF, in four functionals in SMD water, and in ωB97M-V also in C-PCM and a vacuum, 13 runs (2 to 22 atoms): 9 to 724 s each on 4 vCPUs (AMD EPYC, Intel Xeon).", "relaxation of the lowest candidates by B3LYP-D4 in C-PCM water, in PySCF, 5 runs (2 to 12 atoms): 16 to 159 s each on 4 vCPUs (AMD EPYC, Intel Xeon).", "vibrations by B3LYP-D4 in C-PCM water, in PySCF, 5 runs (2 to 12 atoms): 7 to 196 s each on 4 vCPUs (AMD EPYC).", "search by a learned potential (OrbMol-v2) plus a model of solvation, 2 runs (2 to 3 atoms): 9 to 51 s each on 4 vCPUs (AMD EPYC)."]}